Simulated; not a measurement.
{"formula": "BaPd4As3", "space_group": "P4/mmm", "property": "Bader charges", "method": {"name": "r²SCAN, with Bader's analysis of the density", "program": "our DFT code", "known_error": "In our tests on over 100 crystals, our DFT code's and VASP's mean charges of an element differed by 0.01 e in the median, and by about 0.3 e at most, in perchlorates, where our DFT code's match a calculation with all the electrons."}, "notes": ["Sites are numbered by element in the order of the structure's list, and are given only where an element's atoms differ by 0.05 e or more.", "A Bader charge is not an oxidation state: in a salt it's usually smaller, and in an alloy it also counts how the atoms share the space.", "Our own script averages the atoms' charges, and gives any maximum of the density on a bond between two like atoms of a non-metal or metalloid to those atoms.", "Electrons between the atoms, as in an electride, count as an atom's unless the density has a maximum there."], "structure": {"cell": {"a": 4.192, "c": 9.336}, "sites": [["Ba", "1a", 0, 0, 0], ["Pd", "4i", 0, 0.5, 0.3429], ["As", "1b", 0, 0, 0.5], ["As", "2h", 0.5, 0.5, 0.1961]], "relaxed_in": "r²SCAN", "starting_structure": "a calculated one from the Alexandria database"}, "values": {"mean_charges_e": {"Ba": 1.36, "Pd": -0.15, "As": -0.26}, "charges_of_unlike_sites_e": {"As1": 0.13, "As2": -0.45}, "mean_basin_volumes_Å3": {"Ba": 27.1, "Pd": 18.5, "As": 21.0}}, "ground_state": {"method": "r²SCAN", "program": "our DFT code", "energy_above_hull_meV_per_atom": 67, "magnetic_order": "none"}, "run_times": {"this_property": ["Our DFT code, r²SCAN single point with Bader charges (8 atoms, 576 k-points): 26 s on 4 vCPUs (AMD EPYC)."]}}